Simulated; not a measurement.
{"formula": "MnGa2I4Br4", "space_group": "C2/m", "property": "band gap", "method": {"name": "HSE06, without phonons or spin–orbit coupling, but for the values that name the coupling", "program": "dft", "known_error": "We have no test on such magnets, and in our tests on 44 magnetic insulators of 3d metals HSE06 missed the measured gap by 0.7 eV on average."}, "notes": ["Whether the gap is direct is judged in the zone of the magnetic cell, which is twice as large as the crystal's primitive cell and folds its bands.", "Excitations within a partly filled d shell can absorb light far below this gap.", "That is with the moments along c, and is only an estimate, since a magnet's band edges may be other states in the two methods.", "The remaining notes are on the crystal's structure and ground state.", "r²SCAN+U+rVV10 can choose the wrong magnetic order, or give one to a crystal that really has none."], "caution": "The crystal's structure or ground state is in some doubt; see the notes after the results.", "structure": {"cell": {"a": 13.245, "b": 8.937, "c": 6.618, "beta": 91.52}, "sites": [["Mn", "2a", 0, 0, 0], ["Ga", "4i", 0.1847, 0, 0.6311], ["I", "4i", 0.1881, 0, 0.2461], ["I", "4i", 0.3651, 0, 0.7537], ["Br", "8j", 0.0869, 0.2025, 0.7581]], "relaxed_in": "r²SCAN+U+rVV10 (U = 1.7 eV on Mn)", "starting_structure": "a calculated one from the Open Quantum Materials Database"}, "values": {"band_gap_eV": 3.4, "gap_type": "indirect, but nearly direct", "least_direct_gap_eV": 3.41, "band_gap_with_spin_orbit_eV": 3.2, "sizes_of_the_largest_moments_within_atomic_spheres_μB": {"Mn": 4.56}}, "ground_state": {"method": "r²SCAN+U+rVV10", "program": "dft", "energy_above_hull_meV_per_atom": 13, "band_gap_eV": 2.75, "band_gap_with_spin_orbit_eV": 2.55, "magnetic_order": "antiferromagnetic"}, "notes_on_the_results": {"notes": ["The gap with spin–orbit coupling is HSE06's, less the 0.20 eV that the coupling takes from the gap in r²SCAN+U+rVV10 on this structure.", "The remaining notes are on the crystal's structure and ground state.", "The ground state's band edges weren't searched for again with spin–orbit coupling, so its gap with that may be too wide."]}, "run_times": {"this_property": ["HSE06 single point with band energies (22 atoms, 16 k-points, bands at 4 k-points, spin-polarised): 53 s on 32 vCPUs (Intel Xeon)."]}}